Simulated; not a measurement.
{"series": "Interstitials at the 30° Shockley partial (As core) in BAs", "what_changes": "the defect", "about": "These values are gathered from the members' own records, and the series may have further members that aren't given here. A pair of members is compared in the methods that have both. The methods disagree on it if two put it in opposite orders, each by more than any stated margin, and it's otherwise too close to tell if one is within that margin. Signs are counted likewise. A percentage is null where the mean size is within the margin. Agreement between methods doesn't show that they're right.", "quantities": [{"quantity": "the binding energy at the best place found, with the Fermi level at mid-gap unless a note says otherwise, in eV (positive for attraction)", "methods_and_checks": ["Plane-wave PAW DFT, on periodic arrays of dislocations 1 to 4 nm apart. r²SCAN relaxed the structures, and the other methods are single points. This kind of calculation missed its small check against measurements. In Si, r²SCAN binds neutral O 44% and neutral B 90% more strongly than measured, and neutral Au 53% more weakly, though measurements average over sites. A weaker check of sites, mostly against images of nitride alloys, passed with 9 of 10: in eight cases in GaN, AlN and diamond (four from one experiment) r²SCAN puts the solute on the observed side of the core, as its size alone would, and in GaN it picks the dislocation that gathers more Al, but not the one that gathers more Mg. Binding energies in other hosts, and the charge levels, are unchecked."], "members": [{"member": "H", "note": "Its charge is −1 at the core and 0 in the perfect crystal. In r²SCAN the clean cell would itself take up charge at that Fermi level, so the neutral line isn't the true reference there. Its record lists other doubts.", "r²SCAN": 1.99, "HSE06": 1.95, "dielectric-dependent r²SCAN hybrid": 2.0}, {"member": "Li", "note": "Its charge is −1 at the core and +1 in the perfect crystal. In r²SCAN the clean cell would itself take up charge at that Fermi level, so the neutral line isn't the true reference there. Its record lists other doubts.", "r²SCAN": 1.13, "HSE06": 0.93, "dielectric-dependent r²SCAN hybrid": 1.09}, {"member": "Be", "note": "Its charge is −2 at the core and +2 in the perfect crystal. In r²SCAN the clean cell would itself take up charge at that Fermi level, so the neutral line isn't the true reference there. Its record lists other doubts.", "r²SCAN": 2.81, "HSE06": 2.46, "dielectric-dependent r²SCAN hybrid": 2.81}, {"member": "O", "note": "In r²SCAN the clean cell would itself take up charge at that Fermi level, so the neutral line isn't the true reference there.", "r²SCAN": 1.77, "HSE06": 1.78, "dielectric-dependent r²SCAN hybrid": 1.8}, {"member": "F", "note": "Its charge is −1 at the core and 0 in the perfect crystal. In r²SCAN the clean cell would itself take up charge at that Fermi level, so the neutral line isn't the true reference there. Its record lists other doubts.", "r²SCAN": 3.28, "HSE06": 3.16, "dielectric-dependent r²SCAN hybrid": 3.27}, {"member": "Ni", "note": "Its charge is −1 at the core and 0 in the perfect crystal. In r²SCAN the clean cell would itself take up charge at that Fermi level, so the neutral line isn't the true reference there. Its record lists other doubts.", "r²SCAN": 0.87, "HSE06": 0.6, "dielectric-dependent r²SCAN hybrid": 0.81}, {"member": "Cu", "note": "Its charge is −1 at the core and +1 in the perfect crystal. In r²SCAN the clean cell would itself take up charge at that Fermi level, so the neutral line isn't the true reference there. Its record lists other doubts.", "r²SCAN": 1.92, "HSE06": 1.78, "dielectric-dependent r²SCAN hybrid": 1.88}, {"member": "Zn", "note": "Its charge is −2 at the core and +2 in the perfect crystal. In r²SCAN the clean cell would itself take up charge at that Fermi level, so the neutral line isn't the true reference there. Its record lists other doubts.", "r²SCAN": 3.53, "HSE06": 3.17, "dielectric-dependent r²SCAN hybrid": 3.52}], "agreement": {"margin": 0.03, "all methods": {"on_each_member's_sign": {"agree": 8, "disagree": 0}, "on_each_pair's_order": {"agree": 26, "disagree": 0, "too_close_to_tell": 2}}, "HSE06 against r²SCAN": {"on_each_member's_sign": {"agree": 8, "disagree": 0}, "on_each_pair's_order": {"agree": 26, "disagree": 0, "too_close_to_tell": 2}, "mean_difference": -0.184, "mean_absolute_difference_as_percent_of_the_mean_size": 8.6, "mean_absolute_difference_in_changes_between_members_as_percent_of_their_mean_size": 14.3}, "dielectric-dependent r²SCAN hybrid against r²SCAN": {"on_each_member's_sign": {"agree": 8, "disagree": 0}, "on_each_pair's_order": {"agree": 28, "disagree": 0}, "mean_difference": -0.015, "mean_absolute_difference_as_percent_of_the_mean_size": 1.2, "mean_absolute_difference_in_changes_between_members_as_percent_of_their_mean_size": 3.1}}}]}